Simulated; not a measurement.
{"material": "amorphous SiO₂/largely crystalline HfO₂ with an oxide layer of 50% Ba and 50% Te", "family": "dipole layers between amorphous silica and largely crystalline hafnia", "design": {"dopant": "Te", "codopant": "Ba", "share": 50}, "added_cations_1e14_per_cm2": {"Ba": 3.63, "Te": 3.63}, "method": "Learned potentials made this structure. NEP89 quenched the two films, and PET-MAD relaxed them, and then, with every mass set to 25 u, melted the middle of the stack at 5000 K, held it at 3200 K for 4.5 ps, cooled it to 1400 K in 9 ps and then to 100 K, and relaxed it. r²SCAN at 500 eV (PAW, Γ point, dipole correction) then relaxed it for up to 12 steps, towards 0.12 eV/Å. Atoms tagged 0 stayed where the potentials put them, and those tagged 2 moved as one body. The undoped stacks' and crystalline oxides' values were calculated beforehand in the DFT code, with the same PAW files. A threshold shift is the vacuum step of a blank, which is the same stack with a layer of HfO₂, less this stack's.", "check_against_measurements": "This method missed its check: for six elements, differences between mean shifts were 0.32 V off, where 0.25 was allowed and predicting no change gives 0.44. That supports a large change's direction, and not its size. The other quantities are unchecked. No measured shift was compared for Ba. No measured shift was compared for Te.", "limits": "There is no silicon channel, gate metal or fixed charge, and the layer was put at the interface by hand. The potentials have no explicit long-range electrostatics. PET-MAD's energies favour large dipoles more than r²SCAN's do, so it probably exaggerates differences between layers. The slab's free faces can set its gap. The melt's height is fixed by an assumed volume for each oxide, which the added thickness mostly repeats.", "note": "This is one small glass. Its step scatters from glass to glass by 0.6 to 1.2 V, depending on the layer, so only the mean of many is a prediction. A state's shares are as the DFT code divides it among the atoms, and another division would give other shares.", "zero_of_the_shifts": "The blank only adds HfO₂ to HfO₂, which should shift nothing, yet its vacuum step lies 0.26 ± 0.05 V from that of the stack with no layer, for an unknown cause. So the zero of these shifts is unsure by about that much, and those from the blank were mostly more negative than the measured ones.", "threshold_shift_of_all_cells_V": {"mean": -1.042, "standard_error": 0.08, "cells": 127, "mean_from_the_stack_with_no_layer": -0.766}, "r2SCAN": {"vacuum_step_hafnia_less_silica_eV": 0.327, "slab_gap_eV": 2.952, "highest_filled_state_shares": {"Si": 0.01, "O": 0.78, "Hf": 0.03, "Ba": 0.01, "Te": 0.17}, "lowest_empty_state_shares": {"Si": 0.08, "O": 0.48, "Hf": 0.02, "Ba": 0.02, "Te": 0.41}, "threshold_shift_V": -1.7, "largest_force_left_eV_per_angstrom": 0.287, "dopants": {"Ba": {"effective_coordination_number": 5.19, "oxygen_bond_angstrom": 2.698, "share_of_its_oxygens_on_Si": 0.37, "share_of_its_oxygens_on_Hf": 0.63}, "Te": {"effective_coordination_number": 3.47, "oxygen_bond_angstrom": 1.963, "share_of_its_oxygens_on_Si": 0.47, "share_of_its_oxygens_on_Hf": 0.53}}, "Si_O_Si_bridges": 42, "oxygens_on_one_Si": 12, "O_O_bonds": 0}, "structure_from_the_learned_potentials": {"cell_angstrom": [10.5, 10.5, 30.0], "elements": "Si Si Si O Si O Si O O O O Si Si Si Si O O Si O Si Si O O Si O Si O O Si O O Si O Si O Si Si O Si Si Si O O O O O O O O Si O O O O Si O O O O O O O O O O O O O O O O O O Hf Hf O O O O O O O O O Hf O O O O O O O O Hf O O O Hf O Hf O O Hf O Hf Hf Hf O O O Hf O O Hf Hf O O Hf O O Hf Hf O O O Hf Hf O O Hf Hf O Hf O O O O Hf Hf O O Hf O O Ba Te O O O O O O O Ba O Te Ba Ba O O O O Te Te", "tags": "10111100011101110101110110100110100001000111000001010100100100000101011121111211211122212221211122121122112222222211222211212111121121211212122111111111111111111111", "positions_angstrom": [[10.198, 5.286, 14.137], [4.583, 10.281, 6.256], [4.577, 5.889, 10.681], [0.548, 0.351, 11.609], [8.748, 7.098, 12.281], [7.415, 3.675, 10.193], [7.96, 3.932, 8.642], [3.571, 0.845, 5.498], [2.392, 4.998, 7.76], [3.254, 1.772, 16.541], [5.718, 6.688, 9.832], [5.688, 6.935, 13.378], [2.43, 1.911, 6.015], [2.132, 0.856, 11.537], [5.831, 3.047, 10.236], [2.836, 0.932, 10.058], [4.439, 0.126, 7.859], [1.559, 2.709, 13.866], [9.932, 1.533, 7.514], [6.791, 0.534, 12.056], [9.678, 10.368, 10.851], [0.796, 6.282, 14.801], [4.771, 2.489, 9.037], [3.642, 3.274, 15.99], [4.948, 4.302, 10.819], [3.667, 1.329, 8.661], [3.16, 6.222, 9.919], [2.744, 3.464, 5.587], [8.448, 7.494, 6.813], [7.161, 7.039, 12.715], [2.962, 10.189, 12.392], [3.612, 7.319, 6.543], [0.362, 3.812, 13.775], [7.721, 10.218, 6.075], [0.664, 5.128, 5.894], [2.115, 6.365, 8.592], [6.062, 6.389, 8.282], [5.639, 9.927, 12.252], [2.249, 4.91, 6.135], [8.604, 1.15, 8.368], [9.87, 1.815, 5.911], [2.086, 2.252, 12.349], [10.269, 9.025, 10.166], [8.806, 6.999, 10.618], [9.361, 3.34, 5.573], [0.924, 1.578, 5.446], [7.606, 2.42, 8.183], [9.434, 7.773, 8.091], [8.337, 8.736, 5.772], [9.912, 7.554, 9.583], [4.711, 6.505, 7.421], [6.125, 1.734, 11.162], [7.852, 10.403, 7.687], [9.474, 8.35, 12.971], [9.651, 4.77, 6.317], [9.295, 4.494, 7.889], [0.738, 6.617, 9.433], [6.132, 10.405, 5.729], [3.072, 6.178, 5.487], [7.207, 1.155, 13.517], [4.128, 8.732, 5.957], [7.008, 7.414, 7.507], [8.808, 6.131, 5.982], [6.715, 4.896, 8.271], [2.352, 7.602, 7.553], [9.703, 5.808, 12.642], [8.712, 0.802, 5.331], [2.837, 3.393, 14.546], [2.51, 1.845, 7.642], [9.274, 1.014, 9.798], [4.598, 6.475, 12.218], [8.208, 10.307, 11.582], [8.662, 1.617, 24.595], [3.003, 6.922, 20.416], [8.474, 10.219, 20.574], [7.127, 10.032, 19.029], [4.548, 4.972, 20.719], [8.631, 3.368, 22.641], [1.996, 8.748, 20.591], [6.461, 3.303, 19.418], [0.977, 8.603, 24.669], [4.493, 8.614, 21.071], [7.184, 5.269, 20.616], [1.917, 7.127, 18.667], [4.786, 5.105, 23.125], [8.665, 8.609, 24.605], [8.629, 10.356, 22.649], [9.696, 7.298, 18.712], [5.906, 3.358, 22.829], [3.416, 1.61, 24.607], [8.634, 6.867, 22.64], [9.746, 1.685, 21.029], [0.661, 6.861, 22.84], [2.91, 3.367, 20.595], [1.831, 3.073, 18.974], [2.866, 9.554, 15.013], [3.417, 8.6, 24.595], [7.375, 6.858, 24.222], [1.909, 0.14, 18.719], [10.042, 5.113, 23.126], [9.607, 5.075, 20.91], [9.266, 2.997, 18.84], [7.37, 3.363, 24.221], [3.382, 6.839, 22.647], [8.604, 6.89, 20.429], [3.156, 10.45, 20.482], [10.042, 8.608, 23.138], [3.376, 10.362, 22.65], [3.377, 3.349, 22.642], [3.415, 5.096, 24.601], [10.042, 1.611, 23.134], [0.975, 1.611, 24.664], [0.972, 5.111, 24.659], [7.373, 10.36, 24.229], [5.857, 8.539, 19.567], [6.833, 1.496, 17.43], [0.654, 3.361, 22.843], [2.126, 10.356, 24.239], [6.226, 8.606, 24.653], [0.655, 10.358, 22.855], [8.566, 2.187, 17.058], [8.252, 3.353, 20.583], [6.221, 5.109, 24.651], [4.606, 10.202, 19.042], [8.662, 5.117, 24.592], [5.98, 1.268, 19.203], [1.665, 0.471, 16.527], [8.808, 2.602, 15.048], [4.446, 1.744, 20.727], [2.125, 6.852, 24.232], [0.649, 8.733, 18.995], [4.493, 7.044, 18.993], [4.785, 1.61, 23.131], [9.856, 8.57, 20.977], [6.223, 1.616, 24.654], [0.165, 1.618, 17.208], [7.298, 8.481, 20.978], [4.793, 8.604, 23.129], [0.49, 1.607, 19.366], [5.901, 10.36, 22.845], [1.9, 1.536, 20.941], [2.126, 3.357, 24.23], [5.907, 6.855, 22.83], [2.037, 5.179, 20.645], [0.59, 5.02, 18.158], [5.848, 5.206, 19.212], [7.064, 6.988, 18.839], [1.045, 1.363, 14.652], [7.541, 4.064, 16.757], [8.738, 0.098, 15.773], [5.239, 3.342, 15.548], [5.828, 5.99, 14.723], [7.291, 1.427, 20.734], [8.963, 7.944, 16.266], [3.247, 4.536, 16.894], [6.913, 4.207, 14.986], [1.441, 7.959, 12.973], [3.291, 7.02, 16.489], [8.844, 5.412, 15.033], [4.912, 8.235, 14.082], [9.817, 10.376, 19.092], [0.818, 9.117, 16.917], [9.075, 0.957, 14.161], [4.325, 10.124, 13.861]]}, "structure_after_r2SCAN": {"cell_angstrom": [10.5, 10.5, 30.0], "elements": "Si Si Si O Si O Si O O O O Si Si Si Si O O Si O Si Si O O Si O Si O O Si O O Si O Si O Si Si O Si Si Si O O O O O O O O Si O O O O Si O O O O O O O O O O O O O O O O O O Hf Hf O O O O O O O O O Hf O O O O O O O O Hf O O O Hf O Hf O O Hf O Hf Hf Hf O O O Hf O O Hf Hf O O Hf O O Hf Hf O O O Hf Hf O O Hf Hf O Hf O O O O Hf Hf O O Hf O O Ba Te O O O O O O O Ba O Te Ba Ba O O O O Te Te", "tags": "10111100011101110101110110100110100001000111000001010100100100000101011121111211211122212221211122121122112222222211222211212111121121211212122111111111111111111111", "positions_angstrom": [[10.242, 5.043, 13.967], [4.583, 10.281, 6.256], [4.563, 5.848, 10.665], [0.58, 0.356, 11.527], [8.735, 6.979, 12.236], [7.43, 3.672, 10.191], [7.96, 3.932, 8.642], [3.571, 0.845, 5.498], [2.392, 4.998, 7.76], [3.405, 1.312, 16.188], [5.708, 6.668, 9.83], [5.735, 6.743, 13.306], [2.43, 1.911, 6.015], [2.203, 0.749, 11.507], [5.849, 3.01, 10.222], [2.876, 0.847, 10.019], [4.439, 0.126, 7.859], [1.572, 2.538, 13.744], [9.932, 1.533, 7.514], [6.77, 0.325, 11.829], [9.728, 10.341, 10.753], [0.893, 5.86, 14.758], [4.771, 2.489, 9.037], [3.801, 2.84, 15.794], [4.975, 4.268, 10.813], [3.667, 1.329, 8.661], [3.167, 6.189, 9.887], [2.744, 3.464, 5.587], [8.448, 7.494, 6.813], [7.167, 6.668, 12.572], [2.966, 10.046, 12.348], [3.612, 7.319, 6.543], [0.338, 3.572, 13.487], [7.721, 10.218, 6.075], [0.664, 5.128, 5.894], [2.115, 6.365, 8.592], [6.062, 6.389, 8.282], [5.589, 9.748, 11.991], [2.249, 4.91, 6.135], [8.604, 1.15, 8.368], [9.87, 1.815, 5.911], [2.295, 2.164, 12.289], [10.352, 8.997, 10.118], [8.82, 6.99, 10.578], [9.361, 3.34, 5.573], [0.924, 1.578, 5.446], [7.606, 2.42, 8.183], [9.434, 7.773, 8.091], [8.337, 8.736, 5.772], [9.944, 7.532, 9.571], [4.711, 6.505, 7.421], [6.177, 1.627, 11.028], [7.852, 10.403, 7.687], [9.2, 8.281, 13.051], [9.651, 4.77, 6.317], [9.295, 4.494, 7.889], [0.723, 6.559, 9.387], [6.132, 10.405, 5.729], [3.072, 6.178, 5.487], [7.201, 0.864, 13.31], [4.128, 8.732, 5.957], [7.008, 7.414, 7.507], [8.808, 6.131, 5.982], [6.715, 4.896, 8.271], [2.352, 7.602, 7.553], [9.845, 5.808, 12.543], [8.712, 0.802, 5.331], [2.64, 3.3, 14.687], [2.51, 1.845, 7.642], [9.314, 1.054, 9.781], [4.558, 6.402, 12.209], [8.186, 10.123, 11.314], [8.5, 1.18, 24.06], [2.857, 6.49, 19.894], [8.326, 9.79, 20.042], [6.999, 9.59, 18.455], [4.382, 4.474, 20.096], [8.47, 2.93, 22.105], [1.831, 8.305, 20.042], [6.248, 2.852, 18.909], [0.815, 8.166, 24.133], [4.318, 8.172, 20.544], [6.994, 4.877, 20.035], [1.81, 6.687, 18.101], [4.624, 4.668, 22.59], [8.504, 8.172, 24.069], [8.467, 9.919, 22.113], [9.613, 6.874, 18.207], [5.744, 2.921, 22.293], [3.254, 1.172, 24.072], [8.473, 6.43, 22.104], [9.56, 1.235, 20.513], [0.5, 6.424, 22.304], [2.752, 2.961, 20.051], [1.609, 2.693, 18.466], [3.031, 9.26, 14.859], [3.256, 8.163, 24.06], [7.214, 6.421, 23.686], [1.8, -0.271, 18.244], [9.88, 4.676, 22.591], [9.419, 4.644, 20.347], [9.097, 2.566, 18.384], [7.208, 2.926, 23.686], [3.221, 6.401, 22.112], [8.438, 6.481, 19.895], [3.023, 10.004, 19.986], [9.88, 8.171, 22.602], [3.214, 9.925, 22.115], [3.215, 2.912, 22.106], [3.254, 4.659, 24.066], [9.881, 1.173, 22.598], [0.813, 1.174, 24.128], [0.811, 4.674, 24.124], [7.212, 9.923, 23.694], [5.732, 8.1, 19.061], [6.624, 1.108, 16.886], [0.492, 2.923, 22.307], [1.965, 9.919, 23.703], [6.065, 8.169, 24.117], [0.493, 9.921, 22.32], [8.415, 1.737, 16.666], [8.049, 2.941, 20.088], [6.059, 4.672, 24.115], [4.461, 9.726, 18.517], [8.501, 4.68, 24.056], [5.794, 0.81, 18.665], [1.663, 0.118, 16.194], [8.829, 2.3, 14.722], [4.288, 1.281, 20.183], [1.964, 6.415, 23.696], [0.549, 8.301, 18.424], [4.393, 6.578, 18.508], [4.623, 1.173, 22.595], [9.691, 8.141, 20.437], [6.061, 1.178, 24.119], [0.072, 1.215, 16.77], [7.128, 8.076, 20.488], [4.632, 8.167, 22.593], [0.337, 1.187, 18.906], [5.739, 9.922, 22.309], [1.753, 1.111, 20.432], [1.964, 2.919, 23.694], [5.746, 6.418, 22.295], [1.882, 4.768, 20.156], [0.3, 4.629, 17.644], [5.673, 4.697, 18.619], [7.024, 6.73, 18.244], [1.102, 1.088, 14.343], [7.395, 3.679, 16.391], [8.59, -0.202, 15.474], [5.199, 2.981, 14.904], [5.846, 5.726, 14.608], [7.118, 0.98, 20.176], [8.333, 7.706, 16.159], [3.776, 3.941, 16.958], [6.904, 3.929, 14.621], [1.156, 8.113, 13.488], [3.305, 6.373, 16.08], [8.851, 5.119, 14.808], [5.235, 8.13, 14.044], [9.688, 9.938, 18.555], [0.73, 8.79, 16.313], [9.045, 0.631, 13.896], [4.43, 9.94, 13.735]]}, "run_times": ["melt and quench of 2 cells with the learned potential PET-MAD, 64 runs (164 atoms): 2,436 to 5,922 s each on 4 vCPUs (AMD EPYC, Intel Xeon).", "r²SCAN relaxation, 127 runs (164 atoms): 134 to 1,048 s each on 16 vCPUs (AMD EPYC, Intel Xeon).", "HSE06 single point, 4 runs (164 atoms): 400 to 877 s each on 16 vCPUs (AMD EPYC, Intel Xeon)."]}